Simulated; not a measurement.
{"formula": "AgBS2", "space_group": "C2/c", "property": "phonon spectrum", "method": {"name": "harmonic phonons by finite displacements in r²SCAN+rVV10", "program": "Our DFT code for the forces and phonopy 4.13 for the interpolation, with our own scripts for the force constants and sums", "known_error": "In our tests of r²SCAN, 11 of 136 crystals with a measured structure had an imaginary mode, and in 7 crystals whose lowest mode was at 20i to 73i cm⁻¹, VASP's lay within 9 cm⁻¹ of it."}, "notes": ["The force constants are from frozen waves at 6 distinct wavevectors, on a superlattice that is at least 10 Å across.", "The LO–TO splitting is from Born charges and ε∞ found by perturbation theory in our DFT code with r²SCAN.", "The zone's boundary is listed only where a wave doubles the cell.", "The dispersion's lines are in the reciprocal axes of the conventional cell, and run from Γ up to the wave that doubles the primitive cell. A point with * is interpolated, which is least sure for the lowest branches, and can make a real mode imaginary. At ζ = 0 the longitudinal modes have their shift for that direction.", "A negative frequency is an imaginary one.", "Wavevectors q are in the reciprocal axes of the conventional cell. After ≡ comes the shortest equivalent one.", "The remaining notes are on the crystal's structure and ground state.", "r²SCAN+rVV10 puts Cu's and Ag's filled d levels too high, so such a compound's gap is typically 0.6 to 1.1 eV too narrow, and can close."], "caution": "Some of these results are doubtful; see the notes after them.", "values": {"has_imaginary_modes": true, "most_imaginary_frequency_cm-1": -13, "most_imaginary_at": "Γ", "highest_frequency_cm-1": 797, "optical_frequencies_at_gamma_cm-1": [-13, 61, 65, 71, 74, 205, 218, 243, 253, 265, 297, 297, 384, 402, 443, 560, 613, 634, 682, 686, 796], "frequencies_at_zone_boundary_cm-1": {"q = (1, 0, 0) ≡ (0, 1, 0)": [-8, 40, 48, 62, 66, 79, 83, 111, 198, 230, 239, 256, 258, 282, 284, 388, 405, 433, 554, 612, 647, 692, 697, 796], "q = (1/2, 1/2, 0)": [-4, 42, 43, 62, 74, 85, 115, 115, 156, 195, 236, 248, 265, 288, 310, 390, 398, 441, 557, 614, 640, 686, 698, 796], "q = (1/2, 1/2, 1/2)": [26, 28, 65, 67, 77, 96, 116, 139, 186, 202, 228, 250, 266, 284, 324, 331, 426, 439, 602, 606, 670, 681, 736, 747], "q = (0, 0, 1/2)": [29, 29, 66, 66, 84, 84, 137, 137, 212, 212, 218, 218, 279, 279, 330, 330, 434, 434, 606, 606, 672, 672, 742, 742], "q = (1, 0, 1/2)": [30, 30, 65, 65, 68, 68, 128, 128, 212, 212, 221, 221, 294, 294, 322, 322, 427, 427, 603, 603, 686, 686, 731, 731]}, "dispersion_cm-1": {"(ζ, 0, 0)": {"ζ = 0": [0, 0, 0, 12, 61, 65, 71, 74, 205, 223, 243, 255, 265, 297, 297, 384, 402, 443, 560, 613, 636, 682, 697, 796], "ζ = 1/4*": [6, 23, 30, 56, 69, 74, 80, 90, 186, 202, 245, 252, 268, 292, 306, 385, 400, 443, 559, 613, 637, 684, 696, 796], "ζ = 1/2*": [-6, 35, 55, 61, 74, 84, 114, 115, 158, 188, 237, 254, 267, 284, 310, 385, 401, 441, 557, 614, 641, 689, 696, 796], "ζ = 3/4*": [-8, 37, 63, 72, 73, 80, 91, 102, 180, 219, 236, 252, 263, 282, 296, 387, 404, 436, 555, 613, 646, 691, 696, 796], "ζ = 1": [-8, 40, 48, 62, 66, 79, 83, 111, 198, 230, 239, 256, 258, 282, 284, 388, 405, 433, 554, 612, 647, 692, 697, 796]}, "(0, ζ, 0)": {"ζ = 0": [-13, 0, 0, 0, 61, 71, 74, 91, 205, 218, 243, 253, 265, 297, 297, 384, 402, 443, 560, 613, 634, 686, 690, 796], "ζ = 1/4*": [-8, 15, 26, 27, 58, 71, 75, 93, 204, 220, 243, 253, 262, 296, 296, 387, 400, 442, 559, 613, 637, 687, 691, 796], "ζ = 1/2*": [-8, 30, 46, 50, 53, 72, 79, 98, 201, 226, 241, 254, 258, 291, 292, 394, 396, 438, 557, 613, 641, 691, 691, 796], "ζ = 3/4*": [-8, 42, 43, 60, 62, 75, 82, 106, 199, 234, 234, 255, 257, 286, 286, 391, 402, 435, 555, 612, 646, 692, 695, 796], "ζ = 1": [-8, 40, 48, 62, 66, 79, 83, 111, 198, 230, 239, 256, 258, 282, 284, 388, 405, 433, 554, 612, 647, 692, 697, 796]}, "(0, 0, ζ)": {"ζ = 0": [0, 0, 0, 45, 61, 65, 71, 74, 205, 219, 243, 255, 265, 297, 297, 384, 402, 443, 560, 613, 660, 682, 719, 796], "ζ = 1/8*": [14, 25, 28, 60, 64, 75, 80, 80, 207, 215, 230, 248, 274, 286, 316, 370, 411, 443, 564, 614, 660, 682, 719, 792], "ζ = 1/4*": [24, 27, 51, 64, 65, 79, 97, 139, 194, 209, 219, 249, 251, 307, 326, 346, 421, 441, 575, 617, 662, 680, 721, 779], "ζ = 3/8*": [28, 28, 63, 65, 75, 84, 115, 162, 192, 211, 214, 232, 256, 311, 321, 334, 429, 438, 591, 616, 665, 677, 728, 761], "ζ = 1/2": [29, 29, 66, 66, 84, 84, 137, 137, 212, 212, 218, 218, 279, 279, 330, 330, 434, 434, 606, 606, 672, 672, 742, 742]}}, "density_of_states": {"bin_width_cm-1": 40, "percent_of_modes": [8, 12, 10, 3, 6, 8, 8, 6, 5, 2, 7, 1, 0, 1, 3, 5, 4, 7, 2, 3], "percent_imaginary": 0.5}, "mean_frequency_cm-1": null, "zero_point_energy_meV_per_atom": null, "vibrational_entropy_J_per_K_mol_atoms": null, "isochoric_heat_capacity_J_per_K_mol_atoms": null}, "structure": {"cell": {"a": 7.74, "b": 8.542, "c": 5.174, "beta": 120.53}, "sites": [["Ag", "4e", 0, 0.086, 0.25], ["B", "4e", 0, 0.4944, 0.25], ["S", "8f", 0.1495, 0.3806, 0.6196]], "relaxed_in": "r²SCAN+rVV10", "starting_structure": "a calculated one from the Alexandria database"}, "ground_state": {"method": "r²SCAN+rVV10", "program": "our DFT code", "energy_above_hull_meV_per_atom": 58, "magnetic_order": "none"}, "notes_on_the_results": {"notes": ["There are imaginary modes at 3 of the 6 wavevectors that were calculated. The lowest calculated mode is 13i cm⁻¹ at Γ. It has 50% of its kinetic energy on S and 41% on Ag, and moves the atoms mostly along c. So the crystal would probably distort at 0 K, unless zero-point motion prevents it. Heat can make such a structure stable, which harmonic phonons can't show.", "The optical frequencies at Γ are without the shift of the longitudinal modes, which takes none above the highest.", "The sums over the modes don't count as values, since they need every mode to be real. With every imaginary mode, which is 0.5% of all, taken as a real one of the same size, the sums over the zone give a mean frequency of 314 cm⁻¹, a zero-point energy of 58.3 meV per atom, and at 298 K an entropy of 27.9 and a heat capacity of 19.8 J/(K·mol of atoms). The lowest gap in the spectrum runs from 444 to 554 cm⁻¹.", "The remaining notes are on the crystal's structure and ground state.", "The crystal's relaxation moved far from the starting structure.", "The crystal's strongest bonds, judged by their lengths, formed layers before its relaxation, and now form a three-dimensional network.", "The crystal lies 58 meV per atom above another structure of this formula, one from our own calculations in space group Ima2."]}, "run_times": {"this_property": ["Our DFT code, r²SCAN+rVV10 single point (8 atoms, 192 k-points): 16 s on 4 vCPUs (AMD EPYC).", "Our DFT code, r²SCAN+rVV10 single point, 57 runs: from 6 s (8 atoms, 192 k-points) to 22 s (16 atoms, 96 k-points) on 16 vCPUs (AMD EPYC), summing to 13 min.", "Our DFT code, r²SCAN DFPT permittivity and Born charges with their ground state (8 atoms, 96 k-points, further k-points of its own for the field's response): 18 s on 16 vCPUs (AMD EPYC).", "phonopy, phonon spectrum and thermal properties from given force constants (8 atoms): 2 s on 4 vCPUs (Intel Xeon).", "phonopy, phonon density of states from given force constants (8 atoms): 2 s on 4 vCPUs (Intel Xeon).", "phonopy, phonon dispersion from given force constants (8 atoms): 1 s on 4 vCPUs (Intel Xeon).", "Together these used 3.4 vCPU-hours."]}}